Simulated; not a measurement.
{"formula": "Pt7SnSi2", "space_group": "I4/mmm", "property": "Mössbauer parameters", "of": {"nucleus": "119Sn"}, "method": {"name": "r²SCAN", "program": "dft", "known_error": "In our tests its isomer shifts missed 27 measured ones by 0.12 mm/s on average, and its splittings were typically a quarter off, and too large for tin(II)."}, "notes": ["The parameters are for atoms at rest. Velocities are for the γ ray of 23.87 keV. The splitting has the sign of eQVzz, for the excited level's tabulated quadrupole moment Q of −132 mb (Stone, IAEA, INDC(NDS)-0833, 2021).", "The isomer shift is against CaSnO₃ or SnO₂, from the density at the nucleus by a straight line that is fitted to the measured shifts of 27 sites. How well it ranks similar crystals hasn't been tested.", "Spin–orbit coupling is left out, which can move the gradients at and beside Pt and Sn. In our tests it moved some heavy elements' by next to nothing, and Bi's in Bi₂Se₃ by over half."], "values": {"sites": {"Sn": {"isomer_shift_mm_per_s": 1.3, "quadrupole_splitting_mm_per_s": -0.22, "Vzz_1e21_V_per_m2": 2.63, "asymmetry": 0, "Vzz_axis": "along c"}}}, "structure": {"cell": {"a": 3.98, "c": 19.929}, "sites": [["Pt", "2a", 0, 0, 0], ["Pt", "4d", 0, 0.5, 0.25], ["Pt", "8g", 0, 0.5, 0.1056], ["Sn", "2b", 0, 0, 0.5], ["Si", "4e", 0, 0, 0.1759]], "relaxed_in": "r²SCAN", "starting_structure": "a calculated one from the Alexandria database"}, "ground_state": {"method": "r²SCAN", "program": "dft", "energy_above_hull_meV_per_atom": 5, "magnetic_order": "none"}, "notes_on_the_results": {"notes": ["By Löwdin's projections, Sn's valence shell holds 1.42 s and 2.68 p electrons, of which the p orbital along the axis of Vzz holds 0.92 electrons, and the two across it 0.88 each on average. These counts move charge from anions to cations, so they compare only between sites with like neighbours, and to about 0.03 electron. In our tests an imbalance of under 0.2 electron followed the gradient poorly. In a few test crystals an s electron was worth about +3.6 mm/s of shift, and a p electron −0.4."]}, "run_times": {"this_property": ["r²SCAN single point with electric field gradients (10 atoms, 2,700 k-points): 14 s on 16 vCPUs (AMD EPYC).", "r²SCAN single point with electric field gradients (10 atoms, 1,152 k-points): 29 s on 4 vCPUs (AMD EPYC).", "r²SCAN single point (10 atoms, 675 k-points): 27 s on 4 vCPUs (AMD EPYC).", "Together these used 7.5 vCPU-minutes."]}}